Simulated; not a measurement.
{"formula": "PtAu8", "space_group": "I4/mmm", "property": "orbital make-up of the electronic states", "method": {"name": "r²SCAN, with Löwdin's projections of the states", "program": "our DFT code", "known_error": "In our tests on 61 crystals, our DFT code and VASP agreed within 0.05 eV on a centre and 1 point on a share nine times in ten, but another choice of orbitals often changes a share by 10 to 60% of itself, and typically moves a centre by 0.1 eV, or by 0.3 for an early metal's d and 0.7 for a metal's p."}, "notes": ["Our DFT code projects the states on free atoms' orbitals, made orthogonal by Löwdin's method, and our own script averages over energy, so counts and shares are approximate.", "A shell's centre is the mean energy of the middle 80% of its filled states, over all its element's atoms, and its marks are the means around their 10% and 90% points. Its count includes its share of the bonds, so a formally empty shell has one too.", "Energies are from the Fermi level, and states are counted down to −12 eV. A shell may have gaps between its marks, so its centre is a mean and needn't be a level. Weight in a distant band can pull a mark far out, and the centre too.", "Densities of states are of both spins, and are converged to about 5%, except beside narrow peaks and in dips. Those at the Fermi level are averaged over about 0.1 eV, so beside a steep edge they take in its tail.", "These states are calculated without spin–orbit coupling, which would split Au 5d and Pt 5d."], "caution": "Some of these results are doubtful; see the notes after them.", "structure": {"cell": {"a": 8.628, "c": 4.166}, "sites": [["Pt", "2a", 0, 0, 0], ["Au", "8h", 0.3348, 0.3348, 0], ["Au", "8i", 0.3319, 0, 0]], "relaxed_in": "r²SCAN", "starting_structure": "a calculated one from the Alexandria database"}, "values": {"filled_shells": {"Pt 5d": {"electrons_per_atom": 9.2, "centre_eV": -2.39, "lower_mark_eV": -5.5, "upper_mark_eV": -1.0}, "Au 5d": {"electrons_per_atom": 9.8, "centre_eV": -4.22, "lower_mark_eV": -6.3, "upper_mark_eV": -2.0}}, "states_at_the_fermi_level_per_eV_per_atom": 0.26, "mean_states_per_eV_per_atom_in_ranges_from_the_fermi_level": {"−1.5 to 0 eV": 0.67, "−0.3 to 0 eV": 0.29, "0 to 0.3 eV": 0.24, "0 to 1.5 eV": 0.27}, "shares_at_the_fermi_level_percent": {"Au 5d": 30, "Pt 5d": 12, "the rest": 58}, "states_at_the_fermi_level_per_eV_per_atom_of_its_element": {"Pt 5d": 0.27, "Au 5d": 0.089}}, "ground_state": {"method": "r²SCAN", "program": "our DFT code", "energy_above_hull_meV_per_atom": 5, "magnetic_order": "none"}, "notes_on_the_results": {"notes": ["Within 1.5 eV of the Fermi level the density of states, per eV and atom and averaged over about 0.1 eV, is highest (1.85) at −1.45 eV. Within 1.5 eV of the Fermi level it is lowest (0.24) at +0.25 eV.", "The rest of the states lies in shells that aren't named, such as most elements' outer s, or in no orbital, as between the atoms. At the Fermi level it is so large that the named shells are a poor description. Most metals' empty p shells aren't projected on, so their neighbours' counts and shares take in part of that weight."]}, "run_times": {"this_property": ["Our DFT code, r²SCAN single point with density of states (9 atoms, 10×10×10 k-mesh, 18×18×18 k-mesh for the density of states): 35 s on 16 vCPUs (AMD EPYC)."]}}